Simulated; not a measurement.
{"formula": "Y3GaO6", "space_group": "Cmc2_1", "property": "core-level binding energy in X-ray photoemission", "of": {"line": "Ga 2p3/2"}, "method": {"name": "HSE06 without the valence electrons' spin–orbit coupling, with a core electron taken out of one atom in a supercell of 40 atoms, and the valence electrons relaxed (ΔSCF)", "program": "dft", "known_error": "In our tests without moments, this calculation in HSE06 put 15 measured lines of elements past Ti too low by 0.4 to 2.8 eV, so only differences between one element's crystals should be set against measurements."}, "notes": ["The hole leaves the supercell charged. The DFT code adds 0.67 eV for its periodic images, with the electrons' permittivity of 3.8 to 3.9 that it gives in r²SCAN.", "Counted from the valence band's top, an energy tells as much of that top as of the atom's charge, and a spectrum that is counted from the Fermi level would lie higher.", "The energies are the calculation's own, with no measured line to set their scale. In the supercell, the DFT code's search for a lower state of the electrons was off. Satellites, vibrations and surfaces are left out.", "The remaining notes are on the crystal's structure and ground state.", "The gap in r²SCAN is typically 20 to 30% too narrow, by our tests."], "values": {"binding_energy_from_the_valence_band_top_eV": 1111.85, "counted_from": "the valence band's top"}, "structure": {"cell": {"a": 8.845, "b": 11.095, "c": 5.403}, "sites": [["Y", "4a", 0, 0.1023, 0], ["Y", "8b", 0.1933, 0.3946, 0.0467], ["Ga", "4a", 0, 0.3068, 0.5786], ["O", "4a", 0, 0.2849, 0.2421], ["O", "4a", 0, 0.4601, 0.7219], ["O", "8b", 0.1575, 0.2361, 0.7565], ["O", "8b", 0.1604, 0.0167, 0.2742]], "relaxed_in": "r²SCAN", "starting_structure": "a calculated one from the Materials Project"}, "ground_state": {"method": "r²SCAN", "program": "dft", "energy_above_hull_meV_per_atom": 1, "magnetic_order": "none"}, "notes_on_the_results": {"notes": ["The same calculation in plain r²SCAN gives 1118.00 eV. Part of that difference is the core's own, and alike in all of the element's crystals."]}, "run_times": {"this_property": ["HSE06 single point (20 atoms, 16 k-points): 55 s on 16 vCPUs (Intel Xeon).", "r²SCAN DFPT permittivity and Born charges with their ground state (20 atoms, 48 k-points, 96-point k-mesh for the field's response in a reduced basis): 68 s on 16 vCPUs (AMD EPYC).", "pydefect, image-charge correction: 2 s on 4 vCPUs (AMD EPYC).", "HSE06 ΔSCF core-level binding energy from a ground state and a spin-polarised core-hole run (40 atoms, 2×2×2 k-mesh): 4.4 min on 16 vCPUs (AMD EPYC).", "r²SCAN single point (20 atoms, 16 k-points): 10 s on 4 vCPUs (Intel Xeon).", "r²SCAN ΔSCF core-level binding energy from a ground state and a spin-polarised core-hole run (40 atoms, 2×2×2 k-mesh): 14 s on 16 vCPUs (AMD EPYC).", "Together these used 1.8 vCPU-hours."]}}